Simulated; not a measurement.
{"material": "amorphous P₀.₇Y₀.₃O₂.₂ on GaN", "family": "amorphous insulators on GaN and silicon carbide", "design": {"channel": "GaN", "host": "P", "guest": "Y", "share": 0.3, "nitrogen": 0}, "what": "one periodic stack of amorphous P₀.₇Y₀.₃O₂.₂ and GaN(0001), with two interfaces", "formula": "Ga120Y11H18N120O88P25", "method": "Quenched from the melt with the learned potential PET-MAD, and partly relaxed in r²SCAN with the channel's inner planes held. The barriers use this stack's line-up, HSE06 edges for the channel, and dielectric-dependent PBE0 edges for the vibrating glass. The channel is two mirrored halves, whose backs are capped with hydrogen and face each other across a gap.", "check_against_measurements": {"summary": "Barriers for holes were compared with 18 photoemission values from three groups, mostly of simple oxides on GaN. A change of insulator within one group's values was 0.63 eV off, against 1.03 eV for predicting no change, but among the metal oxides alone it was hardly better than predicting no change. Barriers for electrons failed the same check (1.6 eV off, no better than no change), and oxynitrides, the interface's own dipole and the other properties are unchecked.", "properties": {"barrier for holes": {"bar": "missed, with an error in a change of 0.63 eV, where 0.5 was allowed and predicting no change gives 1.03", "least_change_taken_as_resolved": "0.65 eV"}}, "failed": {"barrier for electrons": "an error in a change of 1.63 eV, against a bar of 0.50 and 1.60 for predicting no change"}}, "known_limit": "Against 12 measured cases on GaN and SiC, ten of this method's conduction edges were within about 0.8 eV, as often high as low. MgO's was about 3 eV too low, and that of an oxide of Al and Ti 1.5 eV too high. So a change in the barrier for electrons between insulators was no better than predicting none.", "caveats": ["By our own rule, a cell is partly crystallised if its cations' strongest Bragg peak is over half a perfect crystal's. Glassy ones have 0.15 to 0.4 of it, and some lie between.", "The hybrid's gaps of these glasses can miss those of real films by about 2 eV either way. Silica's is 9.9 eV against a measured 8.9 (Afanas'ev and Stesmans, 2000), and MgO's barriers on GaN are 2.3 eV for holes and 0.1 for electrons, against a measured 1.2 and 2.8 (Supardan and colleagues, 2019)."], "quench_ps": 13.8, "partly_crystallised": false, "strongest_bragg_peak_of_the_cations": 0.327, "barriers_ev": {"electrons": 3.395, "holes": 2.559}, "r2scan_gap_at_one_k_point_ev": 1.649, "largest_force_left_ev_angstrom": 0.125, "structure_from_learned_potential": {"lattice_angstrom": [[9.567, 5.524, 0.0], [-9.567, 5.524, 0.0], [0.0, 0.0, 48.943]], "sites_fractional": [["Ga", 0.9941, 0.5015, 0.5712], ["Ga", 0.1627, 0.832, 0.5719], ["Ga", 0.9986, 0.0008, 0.5699], ["Ga", 0.1613, 0.3325, 0.5729], ["Ga", 0.3302, 0.6653, 0.5719], ["Ga", 0.3302, 0.1656, 0.5754], ["Ga", 0.4952, 0.5011, 0.5764], ["Ga", 0.671, 0.8362, 0.5778], ["Ga", 0.4969, 0.9962, 0.5741], ["Ga", 0.6689, 0.338, 0.5741], ["Ga", 0.8288, 0.6674, 0.5706], ["Ga", 0.836, 0.1704, 0.5746], ["N", 0.1654, 0.6676, 0.5598], ["N", 0.3327, 0.9999, 0.5606], ["N", 0.1691, 0.1695, 0.5599], ["N", 0.3296, 0.4977, 0.5605], ["N", 0.5011, 0.8328, 0.5613], ["N", 0.4985, 0.3321, 0.5619], ["N", 0.6622, 0.6673, 0.5604], ["N", 0.8347, 0.0061, 0.5595], ["N", 0.6645, 0.1663, 0.5624], ["N", 0.8288, 0.4999, 0.5581], ["N", 0.9975, 0.8319, 0.5585], ["N", 0.9987, 0.3377, 0.5591], ["Ga", 0.1667, 0.6668, 0.5199], ["Ga", 0.334, 0.0008, 0.5207], ["Ga", 0.1681, 0.1677, 0.5202], ["Ga", 0.3335, 0.4992, 0.5206], ["Ga", 0.5016, 0.8337, 0.5211], ["Ga", 0.4999, 0.3335, 0.5214], ["Ga", 0.665, 0.667, 0.5209], ["Ga", 0.8324, 0.0005, 0.5203], ["Ga", 0.6667, 0.1668, 0.5213], ["Ga", 0.8322, 0.4996, 0.5193], ["Ga", 0.9995, 0.8326, 0.5193], ["Ga", 0.9997, 0.3333, 0.52], ["N", 0.0, 0.5, 0.5071], ["N", 0.1667, 0.8333, 0.5071], ["N", 0.0, 0.0, 0.5071], ["N", 0.1667, 0.3333, 0.5071], ["N", 0.3333, 0.6667, 0.5071], ["N", 0.3333, 0.1667, 0.5071], ["N", 0.5, 0.5, 0.5071], ["N", 0.6667, 0.8333, 0.5071], ["N", 0.5, 0.0, 0.5071], ["N", 0.6667, 0.3333, 0.5071], ["N", 0.8333, 0.6667, 0.5071], ["N", 0.8333, 0.1667, 0.5071], ["Ga", 0.0, 0.5, 0.4671], ["Ga", 0.1667, 0.8333, 0.4671], ["Ga", 0.0, 0.0, 0.4671], ["Ga", 0.1667, 0.3333, 0.4671], ["Ga", 0.3333, 0.6667, 0.4671], ["Ga", 0.3333, 0.1667, 0.4671], ["Ga", 0.5, 0.5, 0.4671], ["Ga", 0.6667, 0.8333, 0.4671], ["Ga", 0.5, 0.0, 0.4671], ["Ga", 0.6667, 0.3333, 0.4671], ["Ga", 0.8333, 0.6667, 0.4671], ["Ga", 0.8333, 0.1667, 0.4671], ["N", 0.1667, 0.6667, 0.4541], ["N", 0.3333, 1.0, 0.4541], ["N", 0.1667, 0.1667, 0.4541], ["N", 0.3333, 0.5, 0.4541], ["N", 0.5, 0.8333, 0.4541], ["N", 0.5, 0.3333, 0.4541], ["N", 0.6667, 0.6667, 0.4541], ["N", 0.8333, 1.0, 0.4541], ["N", 0.6667, 0.1667, 0.4541], ["N", 0.8333, 0.5, 0.4541], ["N", 0.0, 0.8333, 0.4541], ["N", 1.0, 0.3333, 0.4541], ["Ga", 0.1667, 0.6667, 0.4141], ["Ga", 0.3333, 1.0, 0.4141], ["Ga", 0.1667, 0.1667, 0.4141], ["Ga", 0.3333, 0.5, 0.4141], ["Ga", 0.5, 0.8333, 0.4141], ["Ga", 0.5, 0.3333, 0.4141], ["Ga", 0.6667, 0.6667, 0.4141], ["Ga", 0.8333, 1.0, 0.4141], ["Ga", 0.6667, 0.1667, 0.4141], ["Ga", 0.8333, 0.5, 0.4141], ["Ga", 0.0, 0.8333, 0.4141], ["Ga", 1.0, 0.3333, 0.4141], ["N", 0.0, 0.5, 0.401], ["N", 0.1667, 0.8333, 0.401], ["N", 0.0, 0.0, 0.401], ["N", 0.1667, 0.3333, 0.401], ["N", 0.3333, 0.6667, 0.401], ["N", 0.3333, 0.1667, 0.401], ["N", 0.5, 0.5, 0.401], ["N", 0.6667, 0.8333, 0.401], ["N", 0.5, 0.0, 0.401], ["N", 0.6667, 0.3333, 0.401], ["N", 0.8333, 0.6667, 0.401], ["N", 0.8333, 0.1667, 0.401], ["Ga", 0.0, 0.5, 0.361], ["Ga", 0.1667, 0.8333, 0.361], ["Ga", 0.0, 0.0, 0.361], ["Ga", 0.1667, 0.3333, 0.361], ["Ga", 0.3333, 0.6667, 0.361], ["Ga", 0.3333, 0.1667, 0.361], ["Ga", 0.5, 0.5, 0.361], ["Ga", 0.6667, 0.8333, 0.361], ["Ga", 0.5, 0.0, 0.361], ["Ga", 0.6667, 0.3333, 0.361], ["Ga", 0.8333, 0.6667, 0.361], ["Ga", 0.8333, 0.1667, 0.361], ["N", 0.1667, 0.6667, 0.3479], ["N", 0.3333, 1.0, 0.3479], ["N", 0.1667, 0.1667, 0.3479], ["N", 0.3333, 0.5, 0.3479], ["N", 0.5, 0.8333, 0.3479], ["N", 0.5, 0.3333, 0.3479], ["N", 0.6667, 0.6667, 0.3479], ["N", 0.8333, 1.0, 0.3479], ["N", 0.6667, 0.1667, 0.3479], ["N", 0.8333, 0.5, 0.3479], ["N", 0.0, 0.8333, 0.3479], ["N", 1.0, 0.3333, 0.3479], ["H", 0.3333, 1.0, 0.3271], ["H", 0.1667, 0.1667, 0.3271], ["H", 0.3333, 0.5, 0.3271], ["H", 0.5, 0.8333, 0.3271], ["H", 0.6667, 0.6667, 0.3271], ["H", 0.6667, 0.1667, 0.3271], ["H", 0.8333, 0.5, 0.3271], ["H", 0.0, 0.8333, 0.3271], ["H", 1.0, 0.3333, 0.3271], ["Ga", 0.0063, 0.4978, 0.9995], ["Ga", 0.1724, 0.8325, 0.9972], ["Ga", 0.0035, 0.0057, 0.9981], ["Ga", 0.1732, 0.3404, 0.9998], ["Ga", 0.3426, 0.6694, 0.9998], ["Ga", 0.3394, 0.1716, 0.9978], ["Ga", 0.5057, 0.5034, 0.0041], ["Ga", 0.6687, 0.8299, 0.9998], ["Ga", 0.5037, 0.9981, 0.0013], ["Ga", 0.6736, 0.33, 0.0016], ["Ga", 0.8388, 0.6689, 0.0018], ["Ga", 0.8366, 0.1647, 0.0041], ["N", 0.1706, 0.6666, 0.0122], ["N", 0.3371, 0.0027, 0.0118], ["N", 0.1734, 0.172, 0.012], ["N", 0.3391, 0.5026, 0.0144], ["N", 0.5099, 0.8378, 0.0144], ["N", 0.507, 0.3334, 0.0127], ["N", 0.6732, 0.6696, 0.0151], ["N", 0.8352, 0.9957, 0.0132], ["N", 0.6688, 0.1658, 0.015], ["N", 0.8389, 0.4993, 0.0123], ["N", 0.0071, 0.8378, 0.0117], ["N", 0.0039, 0.3321, 0.014], ["Ga", 0.1675, 0.6674, 0.0523], ["Ga", 0.3333, 0.0002, 0.0522], ["Ga", 0.1676, 0.1676, 0.0522], ["Ga", 0.3332, 0.5006, 0.0536], ["Ga", 0.5016, 0.8338, 0.0535], ["Ga", 0.5001, 0.332, 0.0532], ["Ga", 0.6679, 0.6681, 0.0541], ["Ga", 0.8335, 0.998, 0.0531], ["Ga", 0.6662, 0.166, 0.0542], ["Ga", 0.8346, 0.5, 0.053], ["Ga", 0.0022, 0.835, 0.0522], ["Ga", 0.0014, 0.334, 0.0535], ["N", 0.0, 0.5, 0.0661], ["N", 0.1667, 0.8333, 0.0661], ["N", 0.0, 0.0, 0.0661], ["N", 0.1667, 0.3333, 0.0661], ["N", 0.3333, 0.6667, 0.0661], ["N", 0.3333, 0.1667, 0.0661], ["N", 0.5, 0.5, 0.0661], ["N", 0.6667, 0.8333, 0.0661], ["N", 0.5, 0.0, 0.0661], ["N", 0.6667, 0.3333, 0.0661], ["N", 0.8333, 0.6667, 0.0661], ["N", 0.8333, 0.1667, 0.0661], ["Ga", 0.0, 0.5, 0.1061], ["Ga", 0.1667, 0.8333, 0.1061], ["Ga", 0.0, 0.0, 0.1061], ["Ga", 0.1667, 0.3333, 0.1061], ["Ga", 0.3333, 0.6667, 0.1061], ["Ga", 0.3333, 0.1667, 0.1061], ["Ga", 0.5, 0.5, 0.1061], ["Ga", 0.6667, 0.8333, 0.1061], ["Ga", 0.5, 0.0, 0.1061], ["Ga", 0.6667, 0.3333, 0.1061], ["Ga", 0.8333, 0.6667, 0.1061], ["Ga", 0.8333, 0.1667, 0.1061], ["N", 0.1667, 0.6667, 0.1192], ["N", 0.3333, 1.0, 0.1192], ["N", 0.1667, 0.1667, 0.1192], ["N", 0.3333, 0.5, 0.1192], ["N", 0.5, 0.8333, 0.1192], ["N", 0.5, 0.3333, 0.1192], ["N", 0.6667, 0.6667, 0.1192], ["N", 0.8333, 1.0, 0.1192], ["N", 0.6667, 0.1667, 0.1192], ["N", 0.8333, 0.5, 0.1192], ["N", 0.0, 0.8333, 0.1192], ["N", 1.0, 0.3333, 0.1192], ["Ga", 0.1667, 0.6667, 0.1592], ["Ga", 0.3333, 1.0, 0.1592], ["Ga", 0.1667, 0.1667, 0.1592], ["Ga", 0.3333, 0.5, 0.1592], ["Ga", 0.5, 0.8333, 0.1592], ["Ga", 0.5, 0.3333, 0.1592], ["Ga", 0.6667, 0.6667, 0.1592], ["Ga", 0.8333, 1.0, 0.1592], ["Ga", 0.6667, 0.1667, 0.1592], ["Ga", 0.8333, 0.5, 0.1592], ["Ga", 0.0, 0.8333, 0.1592], ["Ga", 1.0, 0.3333, 0.1592], ["N", 0.0, 0.5, 0.1723], ["N", 0.1667, 0.8333, 0.1723], ["N", 0.0, 0.0, 0.1723], ["N", 0.1667, 0.3333, 0.1723], ["N", 0.3333, 0.6667, 0.1723], ["N", 0.3333, 0.1667, 0.1723], ["N", 0.5, 0.5, 0.1723], ["N", 0.6667, 0.8333, 0.1723], ["N", 0.5, 0.0, 0.1723], ["N", 0.6667, 0.3333, 0.1723], ["N", 0.8333, 0.6667, 0.1723], ["N", 0.8333, 0.1667, 0.1723], ["Ga", 0.0, 0.5, 0.2123], ["Ga", 0.1667, 0.8333, 0.2123], ["Ga", 0.0, 0.0, 0.2123], ["Ga", 0.1667, 0.3333, 0.2123], ["Ga", 0.3333, 0.6667, 0.2123], ["Ga", 0.3333, 0.1667, 0.2123], ["Ga", 0.5, 0.5, 0.2123], ["Ga", 0.6667, 0.8333, 0.2123], ["Ga", 0.5, 0.0, 0.2123], ["Ga", 0.6667, 0.3333, 0.2123], ["Ga", 0.8333, 0.6667, 0.2123], ["Ga", 0.8333, 0.1667, 0.2123], ["N", 0.1667, 0.6667, 0.2253], ["N", 0.3333, 1.0, 0.2253], ["N", 0.1667, 0.1667, 0.2253], ["N", 0.3333, 0.5, 0.2253], ["N", 0.5, 0.8333, 0.2253], ["N", 0.5, 0.3333, 0.2253], ["N", 0.6667, 0.6667, 0.2253], ["N", 0.8333, 1.0, 0.2253], ["N", 0.6667, 0.1667, 0.2253], ["N", 0.8333, 0.5, 0.2253], ["N", 0.0, 0.8333, 0.2253], ["N", 1.0, 0.3333, 0.2253], ["H", 0.3333, 1.0, 0.2462], ["H", 0.1667, 0.1667, 0.2462], ["H", 0.3333, 0.5, 0.2462], ["H", 0.5, 0.8333, 0.2462], ["H", 0.6667, 0.6667, 0.2462], ["H", 0.6667, 0.1667, 0.2462], ["H", 0.8333, 0.5, 0.2462], ["H", 0.0, 0.8333, 0.2462], ["H", 1.0, 0.3333, 0.2462], ["P", 0.8359, 0.1313, 0.8524], ["O", 0.6304, 0.9787, 0.7161], ["O", 0.5299, 0.2351, 0.903], ["O", 0.9736, 0.8598, 0.84], ["O", 0.2783, 0.3999, 0.8002], ["Y", 0.006, 0.4866, 0.8236], ["O", 0.884, 0.1755, 0.7086], ["Y", 0.6297, 0.831, 0.8101], ["O", 0.3826, 0.5299, 0.6456], ["O", 0.3076, 0.8517, 0.6523], ["Y", 0.8778, 0.9485, 0.6427], ["P", 0.5622, 0.0645, 0.7741], ["O", 0.2546, 0.9604, 0.7779], ["O", 0.2938, 0.1257, 0.8832], ["O", 0.5574, 0.0254, 0.6606], ["O", 0.1974, 0.4131, 0.9647], ["P", 0.14, 0.5235, 0.7077], ["O", 0.491, 0.7877, 0.6437], ["O", 0.1458, 0.6298, 0.7298], ["O", 0.2915, 0.6442, 0.612], ["O", 0.7198, 0.1741, 0.7818], ["O", 0.9024, 0.6132, 0.829], ["O", 0.1404, 0.836, 0.6102], ["O", 0.6726, 0.2846, 0.9611], ["O", 0.3739, 0.4016, 0.7008], ["O", 0.282, 0.3094, 0.7474], ["O", 0.3001, 0.2845, 0.656], ["P", 0.2994, 0.2472, 0.6872], ["P", 0.0947, 0.8881, 0.7699], ["P", 0.6785, 0.1471, 0.952], ["O", 0.2649, 0.0044, 0.8293], ["O", 0.7719, 0.7351, 0.8084], ["O", 0.8911, 0.4225, 0.7851], ["P", 0.4077, 0.0989, 0.8926], ["O", 0.4308, 0.6517, 0.8084], ["O", 0.2195, 0.5943, 0.6831], ["P", 0.3304, 0.0671, 0.8031], ["O", 0.6853, 0.7918, 0.961], ["O", 0.8417, 0.9683, 0.7341], ["Y", 0.0563, 0.1579, 0.7388], ["O", 0.075, 0.7983, 0.744], ["P", 0.1524, 0.7726, 0.718], ["O", 0.1892, 0.8466, 0.96], ["Y", 0.9067, 0.0906, 0.9244], ["O", 0.9783, 0.4286, 0.7006], ["P", 0.8584, 0.2961, 0.769], ["O", 0.188, 0.5701, 0.927], ["O", 0.5635, 0.4531, 0.6537], ["O", 0.354, 0.2006, 0.9598], ["P", 0.8318, 0.5302, 0.6203], ["O", 0.1767, 0.4227, 0.7228], ["Y", 0.17, 0.0118, 0.9383], ["O", 0.5059, 0.8724, 0.8971], ["P", 0.7669, 0.9877, 0.7103], ["O", 0.1926, 0.2225, 0.8361], ["O", 0.7837, 0.9312, 0.6839], ["P", 0.2791, 0.5411, 0.8101], ["O", 0.7414, 0.908, 0.6109], ["O", 0.5192, 0.6549, 0.6042], ["O", 0.5427, 0.5237, 0.9666], ["O", 0.0126, 0.7824, 0.7926], ["P", 0.147, 0.9728, 0.6213], ["O", 0.4596, 0.3917, 0.8322], ["O", 0.8727, 0.242, 0.6098], ["O", 0.0259, 0.3106, 0.927], ["Y", 0.5382, 0.3563, 0.9374], ["P", 0.6765, 0.653, 0.9526], ["O", 0.4351, 0.5803, 0.7389], ["P", 0.4214, 0.6538, 0.6258], ["O", 0.9999, 0.4651, 0.9624], ["O", 0.2866, 0.0981, 0.6123], ["O", 0.4837, 0.0956, 0.7991], ["O", 0.4741, 0.9622, 0.6118], ["O", 0.8161, 0.3194, 0.7393], ["P", 0.9035, 0.7438, 0.8194], ["O", 0.4559, 0.0341, 0.8691], ["O", 0.52, 0.8706, 0.8451], ["Y", 0.0895, 0.0485, 0.8634], ["O", 0.0269, 0.9867, 0.6068], ["P", 0.1041, 0.4416, 0.9445], ["O", 0.8723, 0.5593, 0.65], ["O", 0.7108, 0.3872, 0.6113], ["O", 0.2118, 0.5156, 0.8385], ["O", 0.7063, 0.1344, 0.9228], ["Y", 0.34, 0.7938, 0.9332], ["P", 0.3224, 0.3129, 0.8195], ["O", 0.8098, 0.6487, 0.6086], ["O", 0.8036, 0.0255, 0.8299], ["O", 0.973, 0.1691, 0.6478], ["O", 0.0643, 0.7328, 0.6933], ["O", 0.8035, 0.1458, 0.9668], ["P", 0.5422, 0.9519, 0.8707], ["O", 0.0315, 0.0071, 0.9071], ["P", 0.0041, 0.2888, 0.6283], ["O", 0.5494, 0.9257, 0.7795], ["O", 0.6533, 0.5994, 0.9237], ["O", 0.1001, 0.9536, 0.6506], ["O", 0.397, 0.723, 0.966], ["O", 0.8834, 0.2781, 0.8426], ["Y", 0.105, 0.6457, 0.6475], ["O", 0.7173, 0.262, 0.6931], ["O", 0.8064, 0.6505, 0.9642], ["O", 0.413, 0.3823, 0.6097], ["P", 0.4313, 0.412, 0.6402], ["O", 0.1301, 0.3154, 0.6098], ["O", 0.1774, 0.5569, 0.7916], ["Y", 0.4967, 0.0664, 0.7009], ["O", 0.9332, 0.1244, 0.8741], ["O", 0.2997, 0.8876, 0.7181], ["P", 0.8416, 0.2903, 0.7087], ["O", 0.3879, 0.1828, 0.6924], ["O", 0.0109, 0.0377, 0.9614], ["P", 0.4549, 0.9164, 0.6415], ["O", 0.042, 0.4206, 0.6442], ["O", 0.1525, 0.1673, 0.698], ["O", 0.3448, 0.9892, 0.9155], ["O", 0.3288, 0.2035, 0.7961], ["O", 0.6961, 0.0821, 0.8703], ["O", 0.5385, 0.0235, 0.9629], ["O", 0.9735, 0.5517, 0.6068], ["P", 0.3385, 0.4387, 0.7301], ["O", 0.0568, 0.9975, 0.766], ["O", 0.9643, 0.2504, 0.7669], ["O", 0.5225, 0.1041, 0.7481]]}, "structure_after_r2scan": {"lattice_angstrom": [[9.567, 5.524, 0.0], [-9.567, 5.524, 0.0], [0.0, 0.0, 48.943]], "sites_fractional": [["Ga", 0.9914, 0.5001, 0.571], ["Ga", 0.1605, 0.8307, 0.5718], ["Ga", 0.9958, 0.9987, 0.5698], ["Ga", 0.1577, 0.3296, 0.5729], ["Ga", 0.3267, 0.6628, 0.572], ["Ga", 0.3268, 0.1635, 0.5755], ["Ga", 0.4909, 0.4983, 0.5766], ["Ga", 0.668, 0.8337, 0.577], ["Ga", 0.4933, 0.9934, 0.5743], ["Ga", 0.6652, 0.3353, 0.5736], ["Ga", 0.8262, 0.6658, 0.5705], ["Ga", 0.8327, 0.1681, 0.5741], ["N", 0.1627, 0.6661, 0.5599], ["N", 0.3304, 0.9986, 0.5607], ["N", 0.1664, 0.1675, 0.56], ["N", 0.3262, 0.4953, 0.5607], ["N", 0.4977, 0.8303, 0.5613], ["N", 0.495, 0.3306, 0.5621], ["N", 0.6588, 0.6644, 0.5604], ["N", 0.8325, 0.0043, 0.5594], ["N", 0.6609, 0.1636, 0.5623], ["N", 0.8262, 0.4983, 0.558], ["N", 0.9951, 0.83, 0.5584], ["N", 0.996, 0.3363, 0.5591], ["Ga", 0.1665, 0.6667, 0.5199], ["Ga", 0.3337, 0.0007, 0.5207], ["Ga", 0.1678, 0.1675, 0.5203], ["Ga", 0.333, 0.4989, 0.5207], ["Ga", 0.5011, 0.8334, 0.5211], ["Ga", 0.4993, 0.3333, 0.5215], ["Ga", 0.6646, 0.6666, 0.5209], ["Ga", 0.8324, 0.0005, 0.5202], ["Ga", 0.6661, 0.1664, 0.5212], ["Ga", 0.8321, 0.4996, 0.5192], ["Ga", 0.9992, 0.8325, 0.5193], ["Ga", 0.9996, 0.3333, 0.5199], ["N", 0.0, 0.5, 0.5071], ["N", 0.1667, 0.8333, 0.5071], ["N", 0.0, 0.0, 0.5071], ["N", 0.1667, 0.3333, 0.5071], ["N", 0.3333, 0.6667, 0.5071], ["N", 0.3333, 0.1667, 0.5071], ["N", 0.5, 0.5, 0.5071], ["N", 0.6667, 0.8333, 0.5071], ["N", 0.5, 0.0, 0.5071], ["N", 0.6667, 0.3333, 0.5071], ["N", 0.8333, 0.6667, 0.5071], ["N", 0.8333, 0.1667, 0.5071], ["Ga", 0.0, 0.5, 0.4671], ["Ga", 0.1667, 0.8333, 0.4671], ["Ga", 0.0, 0.0, 0.4671], ["Ga", 0.1667, 0.3333, 0.4671], ["Ga", 0.3333, 0.6667, 0.4671], ["Ga", 0.3333, 0.1667, 0.4671], ["Ga", 0.5, 0.5, 0.4671], ["Ga", 0.6667, 0.8333, 0.4671], ["Ga", 0.5, 0.0, 0.4671], ["Ga", 0.6667, 0.3333, 0.4671], ["Ga", 0.8333, 0.6667, 0.4671], ["Ga", 0.8333, 0.1667, 0.4671], ["N", 0.1667, 0.6667, 0.4541], ["N", 0.3333, 1.0, 0.4541], ["N", 0.1667, 0.1667, 0.4541], ["N", 0.3333, 0.5, 0.4541], ["N", 0.5, 0.8333, 0.4541], ["N", 0.5, 0.3333, 0.4541], ["N", 0.6667, 0.6667, 0.4541], ["N", 0.8333, 1.0, 0.4541], ["N", 0.6667, 0.1667, 0.4541], ["N", 0.8333, 0.5, 0.4541], ["N", 0.0, 0.8333, 0.4541], ["N", 1.0, 0.3333, 0.4541], ["Ga", 0.1667, 0.6667, 0.4141], ["Ga", 0.3333, 1.0, 0.4141], ["Ga", 0.1667, 0.1667, 0.4141], ["Ga", 0.3333, 0.5, 0.4141], ["Ga", 0.5, 0.8333, 0.4141], ["Ga", 0.5, 0.3333, 0.4141], ["Ga", 0.6667, 0.6667, 0.4141], ["Ga", 0.8333, 1.0, 0.4141], ["Ga", 0.6667, 0.1667, 0.4141], ["Ga", 0.8333, 0.5, 0.4141], ["Ga", 0.0, 0.8333, 0.4141], ["Ga", 1.0, 0.3333, 0.4141], ["N", 0.0, 0.5, 0.401], ["N", 0.1667, 0.8333, 0.401], ["N", 0.0, 0.0, 0.401], ["N", 0.1667, 0.3333, 0.401], ["N", 0.3333, 0.6667, 0.401], ["N", 0.3333, 0.1667, 0.401], ["N", 0.5, 0.5, 0.401], ["N", 0.6667, 0.8333, 0.401], ["N", 0.5, 0.0, 0.401], ["N", 0.6667, 0.3333, 0.401], ["N", 0.8333, 0.6667, 0.401], ["N", 0.8333, 0.1667, 0.401], ["Ga", 0.0, 0.5, 0.361], ["Ga", 0.1667, 0.8333, 0.361], ["Ga", 0.0, 0.0, 0.361], ["Ga", 0.1667, 0.3333, 0.361], ["Ga", 0.3333, 0.6667, 0.361], ["Ga", 0.3333, 0.1667, 0.361], ["Ga", 0.5, 0.5, 0.361], ["Ga", 0.6667, 0.8333, 0.361], ["Ga", 0.5, 0.0, 0.361], ["Ga", 0.6667, 0.3333, 0.361], ["Ga", 0.8333, 0.6667, 0.361], ["Ga", 0.8333, 0.1667, 0.361], ["N", 0.1667, 0.6667, 0.3479], ["N", 0.3333, 1.0, 0.3479], ["N", 0.1667, 0.1667, 0.3479], ["N", 0.3333, 0.5, 0.3479], ["N", 0.5, 0.8333, 0.3479], ["N", 0.5, 0.3333, 0.3479], ["N", 0.6667, 0.6667, 0.3479], ["N", 0.8333, 1.0, 0.3479], ["N", 0.6667, 0.1667, 0.3479], ["N", 0.8333, 0.5, 0.3479], ["N", 0.0, 0.8333, 0.3479], ["N", 1.0, 0.3333, 0.3479], ["H", 0.3333, 1.0, 0.3271], ["H", 0.1667, 0.1667, 0.3271], ["H", 0.3333, 0.5, 0.3271], ["H", 0.5, 0.8333, 0.3271], ["H", 0.6667, 0.6667, 0.3271], ["H", 0.6667, 0.1667, 0.3271], ["H", 0.8333, 0.5, 0.3271], ["H", 0.0, 0.8333, 0.3271], ["H", 1.0, 0.3333, 0.3271], ["Ga", 0.0037, 0.4966, 0.9993], ["Ga", 0.1693, 0.8311, 0.9975], ["Ga", 0.0004, 0.0056, 0.9986], ["Ga", 0.1704, 0.3394, 0.9995], ["Ga", 0.3397, 0.6689, 0.9996], ["Ga", 0.3368, 0.1706, 0.9975], ["Ga", 0.5035, 0.502, 0.0039], ["Ga", 0.6665, 0.8285, 0.9995], ["Ga", 0.5005, 0.997, 0.001], ["Ga", 0.6707, 0.3295, 0.0011], ["Ga", 0.8368, 0.6683, 0.0015], ["Ga", 0.8332, 0.1636, 0.0035], ["N", 0.1679, 0.6651, 0.0123], ["N", 0.3347, 0.0019, 0.0118], ["N", 0.1715, 0.1718, 0.0119], ["N", 0.3369, 0.5017, 0.014], ["N", 0.5078, 0.8369, 0.014], ["N", 0.5045, 0.3322, 0.0126], ["N", 0.6711, 0.6687, 0.0149], ["N", 0.8318, 0.9951, 0.0132], ["N", 0.6662, 0.1654, 0.0146], ["N", 0.8367, 0.4986, 0.0121], ["N", 0.0043, 0.8372, 0.0118], ["N", 0.0011, 0.3306, 0.0137], ["Ga", 0.1671, 0.6671, 0.0523], ["Ga", 0.333, 0.0003, 0.0522], ["Ga", 0.1676, 0.1677, 0.0522], ["Ga", 0.333, 0.5005, 0.0534], ["Ga", 0.5015, 0.8339, 0.0533], ["Ga", 0.4999, 0.3319, 0.0531], ["Ga", 0.6677, 0.6681, 0.054], ["Ga", 0.8329, 0.998, 0.0531], ["Ga", 0.6659, 0.1661, 0.054], ["Ga", 0.8342, 0.4998, 0.0529], ["Ga", 0.0017, 0.8348, 0.0522], ["Ga", 0.001, 0.3337, 0.0534], ["N", 0.0, 0.5, 0.0661], ["N", 0.1667, 0.8333, 0.0661], ["N", 0.0, 0.0, 0.0661], ["N", 0.1667, 0.3333, 0.0661], ["N", 0.3333, 0.6667, 0.0661], ["N", 0.3333, 0.1667, 0.0661], ["N", 0.5, 0.5, 0.0661], ["N", 0.6667, 0.8333, 0.0661], ["N", 0.5, 0.0, 0.0661], ["N", 0.6667, 0.3333, 0.0661], ["N", 0.8333, 0.6667, 0.0661], ["N", 0.8333, 0.1667, 0.0661], ["Ga", 0.0, 0.5, 0.1061], ["Ga", 0.1667, 0.8333, 0.1061], ["Ga", 0.0, 0.0, 0.1061], ["Ga", 0.1667, 0.3333, 0.1061], ["Ga", 0.3333, 0.6667, 0.1061], ["Ga", 0.3333, 0.1667, 0.1061], ["Ga", 0.5, 0.5, 0.1061], ["Ga", 0.6667, 0.8333, 0.1061], ["Ga", 0.5, 0.0, 0.1061], ["Ga", 0.6667, 0.3333, 0.1061], ["Ga", 0.8333, 0.6667, 0.1061], ["Ga", 0.8333, 0.1667, 0.1061], ["N", 0.1667, 0.6667, 0.1192], ["N", 0.3333, 1.0, 0.1192], ["N", 0.1667, 0.1667, 0.1192], ["N", 0.3333, 0.5, 0.1192], ["N", 0.5, 0.8333, 0.1192], ["N", 0.5, 0.3333, 0.1192], ["N", 0.6667, 0.6667, 0.1192], ["N", 0.8333, 1.0, 0.1192], ["N", 0.6667, 0.1667, 0.1192], ["N", 0.8333, 0.5, 0.1192], ["N", 0.0, 0.8333, 0.1192], ["N", 1.0, 0.3333, 0.1192], ["Ga", 0.1667, 0.6667, 0.1592], ["Ga", 0.3333, 1.0, 0.1592], ["Ga", 0.1667, 0.1667, 0.1592], ["Ga", 0.3333, 0.5, 0.1592], ["Ga", 0.5, 0.8333, 0.1592], ["Ga", 0.5, 0.3333, 0.1592], ["Ga", 0.6667, 0.6667, 0.1592], ["Ga", 0.8333, 1.0, 0.1592], ["Ga", 0.6667, 0.1667, 0.1592], ["Ga", 0.8333, 0.5, 0.1592], ["Ga", 0.0, 0.8333, 0.1592], ["Ga", 1.0, 0.3333, 0.1592], ["N", 0.0, 0.5, 0.1723], ["N", 0.1667, 0.8333, 0.1723], ["N", 0.0, 0.0, 0.1723], ["N", 0.1667, 0.3333, 0.1723], ["N", 0.3333, 0.6667, 0.1723], ["N", 0.3333, 0.1667, 0.1723], ["N", 0.5, 0.5, 0.1723], ["N", 0.6667, 0.8333, 0.1723], ["N", 0.5, 0.0, 0.1723], ["N", 0.6667, 0.3333, 0.1723], ["N", 0.8333, 0.6667, 0.1723], ["N", 0.8333, 0.1667, 0.1723], ["Ga", 0.0, 0.5, 0.2123], ["Ga", 0.1667, 0.8333, 0.2123], ["Ga", 0.0, 0.0, 0.2123], ["Ga", 0.1667, 0.3333, 0.2123], ["Ga", 0.3333, 0.6667, 0.2123], ["Ga", 0.3333, 0.1667, 0.2123], ["Ga", 0.5, 0.5, 0.2123], ["Ga", 0.6667, 0.8333, 0.2123], ["Ga", 0.5, 0.0, 0.2123], ["Ga", 0.6667, 0.3333, 0.2123], ["Ga", 0.8333, 0.6667, 0.2123], ["Ga", 0.8333, 0.1667, 0.2123], ["N", 0.1667, 0.6667, 0.2253], ["N", 0.3333, 1.0, 0.2253], ["N", 0.1667, 0.1667, 0.2253], ["N", 0.3333, 0.5, 0.2253], ["N", 0.5, 0.8333, 0.2253], ["N", 0.5, 0.3333, 0.2253], ["N", 0.6667, 0.6667, 0.2253], ["N", 0.8333, 1.0, 0.2253], ["N", 0.6667, 0.1667, 0.2253], ["N", 0.8333, 0.5, 0.2253], ["N", 0.0, 0.8333, 0.2253], ["N", 1.0, 0.3333, 0.2253], ["H", 0.3333, 1.0, 0.2462], ["H", 0.1667, 0.1667, 0.2462], ["H", 0.3333, 0.5, 0.2462], ["H", 0.5, 0.8333, 0.2462], ["H", 0.6667, 0.6667, 0.2462], ["H", 0.6667, 0.1667, 0.2462], ["H", 0.8333, 0.5, 0.2462], ["H", 0.0, 0.8333, 0.2462], ["H", 1.0, 0.3333, 0.2462], ["P", 0.8089, 0.1097, 0.8529], ["O", 0.5895, 0.9467, 0.7148], ["O", 0.4986, 0.2183, 0.9021], ["O", 0.9302, 0.8236, 0.8413], ["O", 0.251, 0.3747, 0.8015], ["Y", 0.9837, 0.4668, 0.8251], ["O", 0.8428, 0.1508, 0.7088], ["Y", 0.6015, 0.81, 0.8109], ["O", 0.3729, 0.5248, 0.646], ["O", 0.2965, 0.8393, 0.6532], ["Y", 0.8661, 0.936, 0.6425], ["P", 0.5255, 0.0418, 0.7749], ["O", 0.2081, 0.931, 0.7774], ["O", 0.2672, 0.1127, 0.8796], ["O", 0.5426, 0.021, 0.6606], ["O", 0.1898, 0.406, 0.9639], ["P", 0.1003, 0.4962, 0.7089], ["O", 0.4833, 0.7827, 0.6437], ["O", 0.1029, 0.6017, 0.7308], ["O", 0.2849, 0.6386, 0.6118], ["O", 0.6726, 0.1709, 0.7838], ["O", 0.8634, 0.5796, 0.8289], ["O", 0.1352, 0.8317, 0.61], ["O", 0.6642, 0.2832, 0.9604], ["O", 0.3381, 0.3801, 0.7027], ["O", 0.236, 0.2744, 0.7481], ["O", 0.2808, 0.2765, 0.6565], ["P", 0.269, 0.2296, 0.6875], ["P", 0.0474, 0.8576, 0.7699], ["P", 0.6687, 0.1447, 0.9516], ["O", 0.2139, 0.9659, 0.829], ["O", 0.7301, 0.7011, 0.8093], ["O", 0.8796, 0.3987, 0.786], ["P", 0.3768, 0.0846, 0.8906], ["O", 0.4074, 0.6249, 0.8105], ["O", 0.1876, 0.5694, 0.6852], ["P", 0.2834, 0.0316, 0.8033], ["O", 0.6781, 0.7868, 0.9605], ["O", 0.8043, 0.9336, 0.7302], ["Y", 0.0119, 0.1258, 0.7376], ["O", 0.0306, 0.7702, 0.7438], ["P", 0.114, 0.7459, 0.7187], ["O", 0.1795, 0.8419, 0.9603], ["Y", 0.8937, 0.0824, 0.925], ["O", 0.9397, 0.4029, 0.7004], ["P", 0.8206, 0.2667, 0.7704], ["O", 0.1776, 0.562, 0.9262], ["O", 0.546, 0.4409, 0.6558], ["O", 0.347, 0.196, 0.9594], ["P", 0.8248, 0.5248, 0.62], ["O", 0.1324, 0.3927, 0.7243], ["Y", 0.1546, 0.0047, 0.9393], ["O", 0.4801, 0.8635, 0.8967], ["P", 0.7269, 0.9602, 0.7079], ["O", 0.1338, 0.1804, 0.8337], ["O", 0.7457, 0.9166, 0.6803], ["P", 0.2552, 0.5164, 0.812], ["O", 0.7345, 0.9012, 0.6105], ["O", 0.5123, 0.6482, 0.6046], ["O", 0.5413, 0.5185, 0.9665], ["O", 0.9682, 0.7518, 0.7926], ["P", 0.1398, 0.9672, 0.6212], ["O", 0.4034, 0.3396, 0.8369], ["O", 0.8647, 0.2333, 0.6096], ["O", 0.0152, 0.3035, 0.9267], ["Y", 0.5273, 0.3509, 0.9358], ["P", 0.6729, 0.6489, 0.9524], ["O", 0.3886, 0.5478, 0.7421], ["P", 0.4142, 0.6479, 0.6259], ["O", 0.9935, 0.4605, 0.9623], ["O", 0.2788, 0.0934, 0.6122], ["O", 0.4338, 0.0527, 0.7998], ["O", 0.4589, 0.9518, 0.6119], ["O", 0.7865, 0.3, 0.7407], ["P", 0.8617, 0.7097, 0.8202], ["O", 0.4289, 0.0214, 0.8674], ["O", 0.4908, 0.8548, 0.8447], ["Y", 0.0525, 0.0154, 0.8635], ["O", 0.0192, 0.9803, 0.6067], ["P", 0.0953, 0.4345, 0.9441], ["O", 0.8617, 0.5503, 0.6498], ["O", 0.7027, 0.3837, 0.6108], ["O", 0.1873, 0.4896, 0.8403], ["O", 0.6947, 0.1328, 0.9223], ["Y", 0.3225, 0.7864, 0.9331], ["P", 0.2749, 0.274, 0.8209], ["O", 0.8063, 0.6457, 0.6084], ["O", 0.7758, 0.0028, 0.8305], ["O", 0.9634, 0.1572, 0.6473], ["O", 0.033, 0.7098, 0.6931], ["O", 0.7927, 0.141, 0.9663], ["P", 0.5145, 0.9396, 0.8699], ["O", 0.0138, 0.9932, 0.9081], ["P", 0.995, 0.278, 0.6282], ["O", 0.534, 0.9129, 0.7799], ["O", 0.6494, 0.5961, 0.9234], ["O", 0.0944, 0.9474, 0.6505], ["O", 0.3867, 0.7194, 0.9653], ["O", 0.8642, 0.2573, 0.8429], ["Y", 0.0925, 0.6324, 0.6481], ["O", 0.6758, 0.2395, 0.6954], ["O", 0.8056, 0.6524, 0.9638], ["O", 0.4045, 0.3761, 0.6107], ["P", 0.4169, 0.4028, 0.6414], ["O", 0.1213, 0.3067, 0.6097], ["O", 0.1567, 0.537, 0.7935], ["Y", 0.4566, 0.0374, 0.7007], ["O", 0.8987, 0.0958, 0.8753], ["O", 0.2612, 0.8605, 0.7196], ["P", 0.8027, 0.267, 0.7099], ["O", 0.3559, 0.1634, 0.6928], ["O", 0.0005, 0.0361, 0.962], ["P", 0.4435, 0.9087, 0.6417], ["O", 0.032, 0.4093, 0.6442], ["O", 0.1193, 0.1469, 0.6969], ["O", 0.3105, 0.9723, 0.913], ["O", 0.2894, 0.1718, 0.7967], ["O", 0.6675, 0.0697, 0.8692], ["O", 0.5284, 0.0223, 0.9625], ["O", 0.9668, 0.5451, 0.6069], ["P", 0.2952, 0.408, 0.7321], ["O", 0.0076, 0.9655, 0.7658], ["O", 0.9013, 0.1922, 0.7675], ["O", 0.4822, 0.0726, 0.7485]]}, "definitions": "The barrier for holes is the channel's valence edge less the insulator's, and that for electrons is the insulator's conduction edge less the channel's. By our own rule, the glass's valence edge passes over one filled level for every 20 anions, which in oxides usually puts it 0.2 to 0.7 eV under the highest, and with nitrogen can put it further. Its conduction edge passes over up to as many empty levels that are spread over fewer than ten atoms.", "run_times": ["r²SCAN and HSE06 on the channel's crystal (4 atoms): 11 s on 16 vCPUs (Intel Xeon).", "melt, quench and vibrations of the glass with PET-MAD, 6 runs (109 atoms): 1,951 to 2,861 s each on 4 vCPUs (AMD EPYC).", "r²SCAN relaxation of the glass in the DFT code, 6 runs (109 atoms): 300 to 1,127 s each on 16 vCPUs (AMD EPYC, Intel Xeon).", "levels of the glass in the DFT code, once with HSE06 and twice with dielectric-dependent PBE0, 6 runs (109 atoms): 216 to 643 s each on 16 vCPUs (AMD EPYC, Intel Xeon).", "melt and quench of the insulator on the channel with PET-MAD, 10 runs (292 atoms): 1,308 to 1,960 s each on 16 vCPUs (AMD EPYC).", "r²SCAN relaxation of the stack in the DFT code, 10 runs (382 atoms): 491 to 900 s each on 16 vCPUs (AMD EPYC, Intel Xeon)."]}